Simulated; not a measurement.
{"formula": "FeSO4", "space_group": "Pnma", "property": "relaxed structure and ground state", "method": {"name": "LDA", "program": "dft", "in_general": "The crystal is relaxed with density functional theory in a plane-wave PAW code, using LDA, the local density approximation, with spin. DFT starts from a learned potential's guess (PET-MAD or PET-OMat) where that lies near the starting structure, and from the starting structure too where the guess goes far. A few collinear magnetic orders are tried wherever a moment survives, and the relaxation keeps the starting symmetry unless such an order lowers it. All this is at 0 K, for perfectly ordered crystals, without zero-point energy, spin–orbit coupling, a Hubbard U or long-range dispersion forces.", "caveats": ["The ground state's runs didn't search the filling of the open d or f shell, so a state of lower energy, perhaps with a gap, may have been missed.", "Its PAW files were made for PBE, and in tests two programs' LDA formation energies typically differed by 0.01 eV per atom, and by 0.02 in oxides."]}, "values": {"volume_Å3_per_atom": 10.94, "density_g_per_cm3": 3.84, "formation_energy_eV_per_atom": -1.45, "band_gap_eV": 0.0, "magnetic_order": "antiferromagnetic", "net_spin_moment_μB_per_formula_unit": 0.0, "largest_atomic_spin_moment_μB": 3.24}, "structure": {"cell": {"a": 8.75, "b": 6.287, "c": 4.775}, "sites": [["Fe", "4a", 0, 0, 0], ["S", "4c", 0.1761, 0.25, 0.4758], ["O", "4c", 0.1264, 0.25, 0.7742], ["O", "4c", 0.3474, 0.25, 0.4508], ["O", "8d", 0.1208, 0.0559, 0.3394]], "relaxed_in": "LDA", "starting_structure": "a measured one from the Crystallography Open Database", "before_relaxation": {"space_group": "Pnma", "cell": {"a": 8.704, "b": 6.801, "c": 4.787}, "sites": [["Fe", "4a", 0, 0, 0], ["S", "4c", 0.1782, 0.25, 0.4766], ["O", "4c", 0.1222, 0.25, 0.7681], ["O", "4c", 0.3496, 0.25, 0.4686], ["O", "8d", 0.1259, 0.0708, 0.3377]]}}, "measured": ["Measured at an unlisted temperature: a = 8.704 Å, b = 6.801 Å and c = 4.787 Å (Weil, Acta Crystallographica E, 2007; COD 2216658). The relaxed volume is 7.3% smaller. In the measured cell, the relaxed fractional coordinates put every atom within 0.12 Å of its measured place."], "notes_on_the_results": {"notes": ["Relaxed FeSO₄: space group Pnma, 24 atoms in the primitive cell, 10.94 Å³ per atom, 3.84 g/cm³", "Neighbours: Fe has 6 O (2 at 1.97, 2 at 2.08 and 2 at 2.20 Å) [FeO₆ octahedron, uneven bonds, angles 81 to 99°]. S has 4 O (2 at 1.47, 1 at 1.49 and 1 at 1.50 Å). O1 has 1 S at 1.49 Å and 2 Fe at 2.20 Å. O2 has 1 S at 1.50 Å and 2 Fe at 2.08 Å. O3 has 1 S at 1.47 Å and 1 Fe at 1.97 Å (S–O–Fe 134°). The shortest Fe–Fe distance is 3.14 Å.", "Formation energy: −1.450 eV per atom, from hcp Fe (space group P6_3/mmc; LDA puts this form 160 meV per atom lower than bcc Fe), orthorhombic S₈ (space group Fddd) and O₂ molecules.", "Magnetism: antiferromagnetic, with no net moment. Spins are parallel out to 3.14 Å, and opposed in all of the Fe–Fe pairs at 4.77 Å and in half at 4.98 Å. The spins form (001) layers 2.4 Å apart, two up and two down. The moments within atomic spheres, whose radii are about 0.4 of each atom's shortest bond and so grow with it, are Fe ±3.24, O1 ±0.04, O2 ±0.07, O3 ±0.04 μB.", "This is the lowest state found from 21 collinear starts. On the structure relaxed from parallel spins, rougher runs with fewer k-points give the states these energies in meV per Fe, by the share of Fe–Fe pairs that are opposed: this order (none at 3.14 Å, all at 4.77 Å and half at 4.98 Å), −12.9; none at 3.14 Å, none at 4.77 Å and all at 4.98 Å, −3.8; none at 3.14 Å, none at 4.77 Å and half at 4.98 Å, −2.7; parallel, 0; all at 3.14 Å, none at 4.77 Å and none at 4.98 Å, +88. With the full k-points, and relaxed only where that promised a gain, this state lies 12.9 meV per Fe below parallel spins. Relaxing this order promised next to no gain, so its structure is the one to which the parallel start relaxed. The list leaves out further states, from +27 up.", "Band gap (LDA): none, so it is a metal. The density of states at the Fermi level, averaged over about 0.1 eV, is 0.86 per eV per atom."]}, "run_times": {"this_calculation": ["LDA single point, 13 runs (24 atoms): from 11 s (36 k-points, spin-polarised) to 33 s (72 k-points, spin-polarised, light settings) on 4 vCPUs (AMD EPYC), summing to 4.8 min.", "LDA single point, 20 runs (spin-polarised): from 7 s (24 atoms, 72 k-points, light settings) to 52 s (48 atoms, 192 k-points) on 16 vCPUs, summing to 7.4 min.", "LDA relaxation, 7 runs: from 9 s (24 atoms, 144 k-points, 7 steps) to 61 s (48 atoms, 72 k-points, spin-polarised, 8 steps) on 16 vCPUs, summing to 3.5 min.", "LDA single point with band energies (48 atoms, 192 k-points, bands at 111 k-points, spin-polarised): 2.1 min on 16 vCPUs (AMD EPYC).", "Together these used 3.8 vCPU-hours."]}}